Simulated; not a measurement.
{"formula": "CsCuRuF6", "space_group": "C2/c", "property": "magnetic ground state among collinear orders", "method": {"name": "r²SCAN", "program": "dft", "known_error": "On insulators without a U in our tests, it told rightly whether a magnet has a net moment or is an antiferromagnet in 124 of 135, missed measured ordered moments by 0.4 μB on average, and gave an order to 9 of 22 that really have none. Its competing phases and elements may have used any of our builds. Put on one zero, their energies agreed within 0.13 meV per atom in nine of ten, but about one magnetic run in fifty ended in another state."}, "notes": ["The moments are spins alone, and a site's is that within a sphere whose radius is about 0.4 of its atom's shortest bond. That holds only a third to three quarters of a 4d or 5d ion's spin.", "A label such as F3 counts that element's sites, in the structure's order."], "caution": "Some of these results are doubtful; see the notes after them.", "values": {"magnetic_order": "antiferromagnetic", "kind_of_order_is_decided_in_this_method": true, "net_moment_μB_per_formula_unit": 0.0, "site_moments_μB": {"Cu": [0.68, -0.68], "Ru": [0.69, -0.69], "F3": [0.07, -0.07], "F4": [0.03, -0.03]}, "list_of_orders": [{"order": "the ground state's order (spins opposed in all of the Cu–Cu pairs at 3.58 Å, half of the Cu–Ru pairs at 3.73 Å, all of the Ru–Ru pairs at 3.76 Å and all at 6.45 Å)", "energy_meV_per_magnetic_atom": -0.9}, {"order": "parallel spins", "energy_meV_per_magnetic_atom": 0}, {"order": "spins opposed in all of the Cu–Cu pairs at 3.58 Å, half of the Cu–Ru pairs at 3.73 Å, none of the Ru–Ru pairs at 3.76 Å and all at 6.45 Å", "energy_meV_per_magnetic_atom": 0.0}, {"order": "Cu opposed to Ru (spins opposed in none of the Cu–Cu pairs at 3.58 Å, all of the Cu–Ru pairs at 3.73 Å, none of the Ru–Ru pairs at 3.76 Å and none at 6.45 Å)", "energy_meV_per_magnetic_atom": 11.7}]}, "structure": {"cell": {"a": 10.279, "b": 10.669, "c": 7.148, "beta": 132.78}, "sites": [["Cs", "4e", 0, 0.3647, 0.25], ["Cu", "4a", 0, 0, 0], ["Ru", "4c", 0.25, 0.25, 0], ["F", "4e", 0, 0.0593, 0.25], ["F", "4e", 0, 0.6773, 0.25], ["F", "8f", 0.2017, 0.1198, 0.1415], ["F", "8f", 0.2051, 0.1364, 0.7458]], "relaxed_in": "r²SCAN", "starting_structure": "a calculated one from the Alexandria database"}, "ground_state": {"method": "r²SCAN", "program": "dft", "energy_above_hull_meV_per_atom": 26}, "notes_on_the_results": {"notes": ["By their coarse meshes of k-points, the list's energies can be several meV off.", "The crystal's relaxation began in space group Imma with 18 atoms in the primitive cell, and didn't keep that symmetry.", "Spins are opposed in all of the Cu–Cu pairs at 3.57 Å and in none of the Cu–Ru pairs at 3.70 Å. The spins form alternating (001) layers, 2.6 Å apart. The pairs that F bridges at over 140° are Cu–F–Cu at 3.57 Å (141°), all opposed.", "This is the lowest state found from 13 collinear starts. The list's distances and energies, per Cu or Ru atom, are from rougher runs with fewer k-points, on the structure relaxed from parallel spins. With the two compared states relaxed and with the full k-points, this state lies 5.6 meV per Cu or Ru atom below parallel spins. The list leaves out further states, from +0.2 up. In the list, the states at 0 and +11.7 are metals.", "Without a U, the gap in r²SCAN of a compound with moments on an open d shell can be several times too narrow.", "The ground state leaves out spin–orbit coupling, which is strong on Ru, and can change or remove the moments, and with them the order and any gap."]}}